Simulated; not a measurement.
{"formula": "Ti4Zn3Ga", "space_group": "Pmmm", "property": "altermagnetism and spin splitting", "method": {"name": "r²SCAN", "program": "dft", "known_error": "Its classing of a given order agreed with a second analysis for all 137 antiferromagnets in our tests, so it is as sure as the calculated order and structure."}, "notes": ["In the calculated order, spins are parallel out to 2.82 Å, and opposed in all of the Ti1–Ti1 pairs at 3.90 Å and in all of the Ti2–Ti2 pairs at 3.90 Å. An element's sites are numbered as they come in the structure. The real crystal's pattern can be another.", "The remaining notes are on the crystal's structure and ground state.", "r²SCAN can give a metal moments that are too large, or that the real one lacks, and can choose the wrong order."], "values": {"is_altermagnet": false, "largest_spin_moment_within_a_sphere_μB": 0.82}, "structure": {"cell": {"a": 3.901, "b": 3.979, "c": 7.958}, "sites": [["Ti", "1a", 0, 0, 0], ["Ti", "1c", 0, 0, 0.5], ["Ti", "2r", 0, 0.5, 0.2497], ["Zn", "1f", 0.5, 0.5, 0], ["Zn", "2s", 0.5, 0, 0.2473], ["Ga", "1h", 0.5, 0.5, 0.5]], "relaxed_in": "r²SCAN", "starting_structure": "a calculated one from the Alexandria database"}, "ground_state": {"method": "r²SCAN", "program": "dft", "energy_above_hull_meV_per_atom": 8, "magnetic_order": "antiferromagnetic"}, "notes_on_the_results": {"notes": ["It isn't an altermagnet, since a translation takes one spin's atoms to the other's, which makes the two spins' bands the same at every k-point. None of the orders that were searched is one."]}}